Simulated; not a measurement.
{"formula": "SrPd5Si2", "space_group": "Immm", "property": "orbital make-up of the electronic states", "method": {"name": "r²SCAN, with Löwdin's projections of the states", "program": "our DFT code", "known_error": "In our tests on 61 crystals, our DFT code and VASP agreed within 0.05 eV on a centre and 1 point on a share nine times in ten, but another choice of orbitals often changes a share by 10 to 60% of itself, and typically moves a centre by 0.1 eV, or by 0.3 for an early metal's d and 0.7 for a metal's p."}, "notes": ["Our DFT code projects the states on free atoms' orbitals, made orthogonal by Löwdin's method, and our own script averages over energy, so counts and shares are approximate.", "A shell's centre is the mean energy of the middle 80% of its filled states, over all its element's atoms, and its marks are the means around their 10% and 90% points. Its count includes its share of the bonds, so a formally empty shell has one too.", "Energies are from the Fermi level, and states are counted down to −12 eV, or −17 for Si 3p. A shell may have gaps between its marks, so its centre is a mean and needn't be a level. Weight in a distant band can pull a mark far out, and the centre too.", "Densities of states are of both spins, and are converged to about 5%, except beside narrow peaks and in dips. Those at the Fermi level are averaged over about 0.1 eV, so beside a steep edge they take in its tail.", "The rest of the states lies in shells that aren't named, such as most elements' outer s, or in no orbital, as between the atoms. Most metals' empty p shells aren't projected on, so their neighbours' counts and shares take in part of that weight.", "The empty d shell of Sr is projected on for the shares, and not for the counts.", "The d shell of Sr is wide enough to take in part of the neighbours' states, so its weight at the Fermi level can be too high."], "values": {"filled_shells": {"Pd 4d": {"electrons_per_atom": 9.3, "centre_eV": -3.49, "lower_mark_eV": -5.4, "upper_mark_eV": -1.9}, "Si 3p": {"electrons_per_atom": 2.8, "centre_eV": -4.09, "lower_mark_eV": -6.1, "upper_mark_eV": -0.6}}, "states_at_the_fermi_level_per_eV_per_atom": 0.38, "mean_states_per_eV_per_atom_in_ranges_from_the_fermi_level": {"−1.5 to 0 eV": 0.39, "−0.3 to 0 eV": 0.37, "0 to 0.3 eV": 0.41, "0 to 1.5 eV": 0.43}, "shares_at_the_fermi_level_percent": {"Pd 4d": 39, "Si 3p": 32, "Sr 4d": 11, "the rest": 17}, "states_at_the_fermi_level_per_eV_per_atom_of_its_element": {"Sr 4d": 0.35, "Pd 4d": 0.24, "Si 3p": 0.49}}, "structure": {"cell": {"a": 3.917, "b": 6.99, "c": 10.057}, "sites": [["Sr", "2a", 0, 0, 0], ["Pd", "2d", 0.5, 0, 0.5], ["Pd", "8l", 0, 0.1957, 0.3436], ["Si", "4j", 0.5, 0, 0.2646]], "relaxed_in": "r²SCAN", "starting_structure": "a calculated one from the Alexandria database"}, "ground_state": {"method": "r²SCAN", "program": "our DFT code", "energy_above_hull_meV_per_atom": 2, "magnetic_order": "none"}, "notes_on_the_results": {"notes": ["Within 1.5 eV of the Fermi level the density of states, per eV and atom and averaged over about 0.1 eV, is highest (0.62) at −1.45 eV. Within 1.5 eV of the Fermi level it is lowest (0.27) at −0.80 eV."]}, "run_times": {"this_property": ["Our DFT code, r²SCAN single point with density of states, 2 runs (8 atoms, 10×10×10 k-mesh, 19×19×19 k-mesh for the density of states): 43 to 53 s each on 16 vCPUs (AMD EPYC).", "Of these, the runs added for the analysis of the shells (methods run: r²SCAN) used 14 vCPU-minutes.", "Of these, the runs added for the analysis of the Fermi level (methods run: r²SCAN) used 11 vCPU-minutes.", "A calculation may also rest on runs that weren't added for it."]}}